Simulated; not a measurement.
{"property": "XPS core-level shifts at a defect", "host": "zinc-blende GaSb", "formula": "GaSb", "space_group": "F-43m", "defect": "Be on a site of Ga next to Ga on a site of Sb", "symbol": "Be_Ga–Ga_Sb(-1)", "charge": -1, "series": ["Core-level shifts of Be in zinc-blende GaSb", "Core-level shifts of the host's atoms around a guest on a site of Ga next to Ga on a site of Sb in zinc-blende GaSb"], "method": "Every value is calculated by DFT, and not measured, in the plane-wave PAW program VASP 6.6.1. The cell has 216 sites, on a lattice from r²SCAN in our DFT code, with one mean-value k-point, a cutoff of 410 eV, a finer grid for the density than usual and the PAW files Be_GW, Ga_GW and Sb_d_GW. The Ga that gets a hole has Ga_d_GW instead, whose d shell is in the valence, both with the hole and without, but not in the relaxation or the table of atoms. The start is the lowest state of this charge in an earlier search of many sites, shapes and spins, in r²SCAN and HSE06. Its relaxation is in the meta-GGA r²SCAN, as a closed shell. That state's bonds, charges and core levels are used to choose at most three atoms, within 5.5 Å of the defect. On that structure, r²SCAN, the screened hybrid HSE06 and the GGA PBEsol give each one's binding energy as the difference of two total energies (ΔSCF), without and with a whole core hole. Its electron leaves the cell, the valence electrons relax, and the atoms and the other core electrons are held. The hole has no spin, and there is no spin–orbit coupling. Such an energy holds a constant of the PAW file, so only its shift is given, from a reference in the same supercell. Our own code aligns each cell with the perfect one by its far atoms' core levels, and takes out the potential of a charged defect's images, as Kumagai and Oba's point charges (Phys. Rev. B 89, 195205) in the crystal's calculated static permittivity. Bader charges are from critic2, with the smooth valence density summed in the whole density's basins, so they can differ from all-electron ones. The warm-ups start from neutral atoms' density, which in a charged cell draws a harmless warning from VASP's mixer (BRMIX).", "definitions": "A positive shift is to a higher binding energy. It's that between two peaks of one sample, with one Fermi level, in the limit of few defects. A defect that moves the Fermi level also moves all the peaks together, which isn't counted. A charged defect's own potential is counted, with no screening by free carriers or by a nearby defect of the other sign. The initial-state part is from the Kohn–Sham core level in the ground state, and the screening part is the rest, which is negative where the electrons screen the hole better than at the reference. The final state is the one that an SCF with a closed shell reached, and there are no satellites, widths or intensities. Few atoms lie beside a dilute defect, so a shift doesn't show that its peak could be seen. A small v is a vacancy.", "lab_check": "This method missed its lab check, whose mark was a mean miss of 25%. On 36 shifts of a host's atom with one or two known bonds changed, r²SCAN's mean miss was 0.63 eV, or 56% of the measured shifts' mean size (59% in HSE06 and 52% in PBEsol). Of the 34 that were measured at 0.3 eV or more, it gave 33 the right sign and 1 almost no shift, but it gave the smaller shift of Si–H in silicon the wrong sign. All are lines of O, C, Si, Ge or As, so no metal's line was checked, and none was measured at a lone defect in a bulk crystal. They are of the same bond at a surface, at an interface or in a film, where its strain, screening and charge differ. Our shift was too large in 13 of the 14 where our defect was charged (mostly O–H), and too small in 15 of the 22 where it was neutral. On 6 shifts between two forms of a guest, mostly in heavily doped or implanted samples, r²SCAN's mean miss was 2.55 eV (89%), with every sign right. Most of that miss is from two shifts in SiO₂ between forms of opposite charge, which it made about 2.5 times too large.", "known_error": "In our tests in r²SCAN, a cell about twice as large moved 35 shifts at 16 charged defects by a mean 0.02 eV (1.5% of their mean size) and at most 0.08, and 12 shifts at 6 neutral ones by a mean 0.04 eV (6%) and at most 0.15, at a deep defect in silicon. A cutoff of 600 eV with harder PAW files for the light elements moved 20 shifts by a mean 0.01 eV (0.7%). Like atoms' core levels in the perfect cells differ by up to 0.04 eV, and mostly by under 0.01, so a shift of under 0.1 eV means little. Searching 61 defects again, with three times the random moves, found a lower state at 7 of their 183 stable charges (4%).", "notes": ["With one k-point, atoms that should be alike beside a deep defect in silicon can differ in their places and shifts, and the most shifted of them is the one given. This host's narrow gap probably gives it the same error.", "For Be 1s, r²SCAN's initial-state shifts are rough, and so are its screening parts. The whole shifts aren't affected."], "lines": [{"line": "Be 1s", "atom": "Be2", "which": "the defect's own Be", "neighbours_in_r²SCAN": "3 Sb at 2.41 Å", "Bader_charge_in_r²SCAN_e": 1.43, "against": "the line of Be_Ga(-1) in the same crystal", "shift_eV": {"r²SCAN": 0.46, "HSE06": 0.56, "PBEsol": 0.38}, "agreement_between_methods": "The three methods agree on the sign. They span 0.18 eV, or 39% of their mean size.", "alignment_and_images_included_in_r²SCAN_eV": -0.01, "reference_sites_in_r²SCAN": [{"neighbours": "4 Sb at 2.48 to 2.49 Å", "Bader_charge_e": 1.43}]}, {"line": "Ga 2p", "atom": "Ga1", "which": "part of the defect itself, on no site of Ga's own or sharing one", "neighbours_in_r²SCAN": "3 Ga at 2.43 Å", "Bader_charge_in_r²SCAN_e": 0.09, "against": "the line of Ga in the perfect crystal", "note": "With the hole the far atoms feel only part of the charge that they do of a hole in the perfect crystal (61% in r²SCAN and 65% in PBEsol). So some charge may have fallen towards that hole, or another final state may lie close by, and this shift is less sure.", "shift_eV": {"r²SCAN": -0.75, "HSE06": -0.68, "PBEsol": -0.71}, "agreement_between_methods": "The three methods agree on the sign. They span 0.07 eV, or 10% of their mean size.", "parts_in_r²SCAN_eV": {"initial_state": -0.59, "screening": -0.16}, "alignment_and_images_included_in_r²SCAN_eV": -0.17, "reference_sites_in_r²SCAN": [{"neighbours": "4 Sb at 2.65 Å", "Bader_charge_e": 0.31}]}, {"line": "Sb 3d", "atom": "Sb5", "which": "the Sb whose bonds the defect changes most, or one of several such, which is on or near a site of its own, 2.4 Å from the nearest part of the defect", "neighbours_in_r²SCAN": "1 Be at 2.41 Å and 3 Ga at 2.66 to 2.67 Å", "Bader_charge_in_r²SCAN_e": -0.73, "against": "the line of Sb in the perfect crystal", "shift_eV": {"r²SCAN": -0.26, "HSE06": -0.25, "PBEsol": -0.26}, "agreement_between_methods": "The three methods agree on the sign. They span 0.01 eV, or 4% of their mean size.", "parts_in_r²SCAN_eV": {"initial_state": -0.3}, "alignment_and_images_included_in_r²SCAN_eV": -0.17, "reference_sites_in_r²SCAN": [{"neighbours": "4 Ga at 2.65 to 2.66 Å", "Bader_charge_e": -0.31}]}], "structure_in_r²SCAN": {"shape": "One Ga lies 0.39 Å from a 4-fold site of Sb, with 3 Ga at 2.43 Å. One Be lies 0.50 Å from a 4-fold site of Ga, with 3 Sb at 2.41 Å. Those two atoms are 3.55 Å apart.", "largest_force_eV_per_Å": 0.04, "triplet_above_the_closed_shell_at_this_structure_and_k_point_eV": 0.86, "references": {"Be_Ga(-1)": "One Be lies on a 4-fold site of Ga, with 4 Sb at 2.48 to 2.49 Å."}, "primitive_cell_Å": ["3.0663 -3.0663 0.0000", "-3.0662 0.0000 -3.0659", "3.0663 3.0663 0.0000"], "supercell_matrix": [[3, 6, 3], [3, 0, 3], [3, 0, -3]], "nearest_image_Å": 18.4}, "run_times": ["r²SCAN relaxation in VASP, with core levels and a triplet's single point, 2 runs (216 atoms): 4,569 to 7,079 s each on 16 vCPUs (AMD EPYC).", "r²SCAN relaxation of the perfect cell in VASP, with core levels (216 atoms): 5,455 s on 16 vCPUs (Intel Xeon).", "r²SCAN single point in VASP, and its Bader charges in critic2, 3 runs (216 atoms): 3,990 to 4,642 s each on 16 vCPUs (AMD EPYC).", "r²SCAN single points without a core hole and with each, in VASP, from a semilocal warm-up, 5 runs (216 atoms): 3,869 to 6,093 s each on 16 vCPUs (AMD EPYC, Intel Xeon).", "HSE06 single point without a core hole, in VASP, from a semilocal warm-up, 5 runs (216 atoms): 12,891 to 19,834 s each on 16 vCPUs (AMD EPYC, Intel Xeon).", "HSE06 single point with a core hole, in VASP, from a semilocal warm-up, 6 runs (216 atoms): 15,067 to 21,570 s each on 16 vCPUs (AMD EPYC, Intel Xeon).", "PBEsol single points without a core hole and with each, in VASP, from a semilocal warm-up, 5 runs (216 atoms): 2,411 to 4,686 s each on 16 vCPUs (AMD EPYC, Intel Xeon).", "PBEsol single point without a core hole, in VASP, from a semilocal warm-up (216 atoms): 2,911 s on 16 vCPUs (AMD EPYC)."]}